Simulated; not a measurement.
{"film": "amorphous InGaZnO₄ of low density (5.24 g/cm³)", "defect": "an oxygen vacancy", "method": "Plane-wave PAW DFT in VASP 6.6.1, with the potentials In_d, Ga_d_GW, Zn, O and H, at 450 eV, in a periodic amorphous cell of about 72 metal atoms, made self-consistent at the one k-point (¼, ¼, ¼). Each run begins with a rough one in PBEsol, which in a charged cell gives a BRMIX warning, as it starts from neutral atoms. Every run is a single point at a structure that r²SCAN relaxed in our DFT code, in a cell that a learned potential had quenched. A defect's structure is a minimum from a search about one site. It needn't be the lowest there, nor its charge the stable one. The cell has one defect for about 100 O, and a uniform background cancels any charge. Its O are matched to the perfect film's by the least movement, which also names any vacant site, and a distance from the defect is from the nearest of that site and its H. r²SCAN and LAK are meta-GGAs, and HSE06 is a screened hybrid. A hyperfine coupling, as ESR or ENDOR sees it, is between the cell's one unpaired electron and a nucleus, with the atoms at rest, scalar relativity and no spin–orbit coupling. It has an isotropic (Fermi contact) part and a dipolar one, and its principal values include both. The core's polarisation is included for O, and left out for the metals. The nuclear g-factors are 5.586 for ¹H, −0.758 for ¹⁷O, 1.231 for ¹¹⁵In, 1.344 for ⁶⁹Ga and 0.350 for ⁶⁷Zn, from PySCF's table. An atom's spin is that within its own sphere, so the atoms' spins add up to less than one, and H's small sphere holds only about 37% of a neutral H atom's. The spread is the share of the atoms over which the spin lies, by the participation ratio of their spins' sizes. The pattern's standard deviation is that in field of all the ESR lines together, resolved splittings included, from the couplings of all the cell's In, Ga and H, taken as those isotopes, over all directions, at a g of 2 and in a much greater field. It isn't one line's width, and where one nucleus gives most of it, ESR may see separate lines. In, Ga and Zn count as bonded to O within 2.65, 2.35 and 2.5 Å, and to H within 2.45, 2.2 and 2.25, and H to O within 1.3.", "film's_making": "The film is modelled by 8 cubic, periodic and stoichiometric cells of 168 atoms, with no surface and no hydrogen of their own. A learned potential cooled each from a melt, at 10 K/ps from 1,900 to 700 K, in a swollen box that it then released, which left it less dense, with wider voids. r²SCAN relaxed the cells to zero pressure, though a cube keeps a shear stress of about 1 GPa, and aged them: it put a vacancy (neutral, and +2) or a proton at each O, or a hydride beside each metal atom, relaxed, undid that and relaxed again, and kept any form that was over 0.04 eV lower with no O–O or metal–metal bond. A wider search can still find lower ones. A sputtered or ALD film isn't made so, and its structure may differ.", "known_errors": "Such a form is almost never the stable one, and many sites have none. Of about 2,100, 99% lay over the mean of the two neighbouring charges in HSE06, and a neutral H atom by 1.7 to 3.2 eV. In eight small radicals in r²SCAN, each element's largest principal values were on average within 3% of those of PySCF with all electrons. In another, whose spin lies in a p orbital of O, r²SCAN's isotropic part there was 50% too large, and HSE06's 4%. At a Zn with spin in its d shell, the core's term that is left out can exceed the isotropic coupling. In six defects' cells in r²SCAN, four k-points moved the largest isotropic coupling by at most 3%, though in three the gap closed, so a larger cell, which wasn't tried, might not hold the electron so. LAK's and HSE06's values are at r²SCAN's structure, and would differ at their own. No second code has repeated a film.", "lab_check": "Against the largest principal values at ten nuclei, of interstitial Zn in ZnSe, H in CaF₂, muonium in MgO and the radicals ZnH, GaO and InO, HSE06's median miss was 5%, with eight within 30%, which passes our bars of 15% and three quarters. r²SCAN's was 5%, and LAK's 6%. But the only Ga and In among them, in GaO and InO, were 46 and 68% too small in HSE06, 30 and 44% in r²SCAN, and 10 and 12% in LAK. We found no measured coupling of a vacancy, or in a film.", "series": "Hyperfine couplings: oxygen vacancies in amorphous InGaZnO₄ of low density (5.24 g/cm³)", "cell": {"name": "cell 7, site 163", "atoms_with_no_defect": "In24 Ga24 Zn24 O96", "side_Å": 13.43, "film's_density_g/cm³": 5.24}, "charge": "+1", "metals_about_the_vacant_site_in_the_perfect_film": "In2Zn", "atoms_within_4_Å_of_the_defect_or_described_below,_by_their_numbers_in_this_cell,_xyz_in_Å": "the vacant site: 0.00 0.00 0.00; Zn 61: -1.50 0.02 -1.20; O 126: 0.33 -0.92 2.00; In 21: -0.22 1.01 2.05; In 3: 1.54 -1.87 0.56; O 154: 2.78 -0.66 -0.43; O 132: -0.66 2.77 1.08; Ga 43: 2.29 -0.07 -2.10; O 90: 1.14 -1.29 -2.82; O 82: -2.60 1.54 -1.42; O 92: 2.09 1.74 -2.08; O 113: -1.67 -0.97 -2.87; O 147: 0.53 -3.64 0.30; Ga 38: 0.77 3.67 0.34; O 124: 2.40 2.93 0.64; O 79: -2.02 1.21 3.16; In 9: 1.03 -1.60 3.90", "about_this_form": ["The perfect film here is a lower form of the cell, to which the search for this defect led."], "electrons": "one more than O²⁻, OH⁻, H⁻ and H₂ need", "spin's_spread": {"r²SCAN": 0.038, "LAK": 0.039, "HSE06": 0.034}, "atom_with_the_most_spin_in_its_sphere": {"r²SCAN": "Zn 61", "LAK": "Zn 61", "HSE06": "Zn 61"}, "nuclei,_which_are_any_H_and_the_atoms_with_the_most_spin_or_contact_density": [{"nucleus": "⁶⁷Zn of atom 61", "neighbours": "O at 1.89 and 1.95 Å; nearest metal Ga at 3.13 Å", "from_the_defect_Å": 1.92, "in_the_perfect_film": "O at 1.84, 1.90 and 1.95 Å; nearest metal In at 3.11 Å", "moved_from_there_Å": 0.25, "spin_in_s,_p_and_d": {"r²SCAN": "0.122 0.065 -0.005", "LAK": "0.124 0.066 -0.004", "HSE06": "0.123 0.062 -0.001"}, "isotropic_coupling_MHz": {"r²SCAN": 564, "LAK": 552, "HSE06": 554}, "principal_values_MHz": {"r²SCAN": [554, 555, 582], "LAK": [543, 543, 571], "HSE06": [544, 545, 572]}}, {"nucleus": "¹⁷O of atom 82", "neighbours_(and_how_many_O_each_metal_has)": "Ga at 1.89 Å (4 O), Zn at 1.89 Å (2 O), Zn at 1.97 Å (4 O)", "from_the_defect_Å": 3.33, "in_the_perfect_film": "Ga at 1.87 Å (4 O), Zn at 1.90 Å (3 O), Zn at 1.95 Å (4 O)", "moved_from_there_Å": 0.02, "spin_in_s,_p_and_d": {"r²SCAN": "0.006 0.040 0.000", "LAK": "0.006 0.047 0.000", "HSE06": "0.006 0.038 0.000"}, "isotropic_coupling_MHz": {"r²SCAN": -51.9, "LAK": -54.8, "HSE06": -52.8}, "principal_values_MHz": {"r²SCAN": [-42.9, -44.2, -68.5], "LAK": [-45.8, -46.3, -72.2], "HSE06": [-44.2, -45.1, -69.0]}}, {"nucleus": "¹⁷O of atom 126", "neighbours_(and_how_many_O_each_metal_has)": "In at 2.01 Å (4 O), In at 2.11 Å (4 O), In at 2.14 Å (6 O)", "from_the_defect_Å": 2.23, "in_the_perfect_film": "In at 2.06 Å (5 O), In at 2.13 Å (5 O), In at 2.17 Å (5 O), In at 2.63 Å (5 O)", "moved_from_there_Å": 0.5, "spin_in_s,_p_and_d": {"r²SCAN": "0.007 0.028 0.000", "LAK": "0.007 0.036 0.000", "HSE06": "0.008 0.025 0.000"}, "isotropic_coupling_MHz": {"r²SCAN": -67.3, "LAK": -65.6, "HSE06": -75.2}, "principal_values_MHz": {"r²SCAN": [-61.2, -61.6, -79.0], "LAK": [-59.1, -59.6, -78.0], "HSE06": [-68.9, -69.8, -86.9]}}, {"nucleus": "¹¹⁵In of atom 21", "neighbours": "O at 2.01, 2.06, 2.13 and 2.13 Å; nearest metal In at 3.17 Å", "from_the_defect_Å": 2.3, "in_the_perfect_film": "O at 2.12, 2.13, 2.13, 2.13 and 2.21 Å; nearest metal In at 3.21 Å", "moved_from_there_Å": 0.24, "spin_in_s,_p_and_d": {"r²SCAN": "0.012 0.006 0.005", "LAK": "0.009 0.003 0.005", "HSE06": "0.015 0.007 0.005"}, "isotropic_coupling_MHz": {"r²SCAN": 367, "LAK": 269, "HSE06": 418}, "principal_values_MHz": {"r²SCAN": [357, 359, 385], "LAK": [260, 260, 286], "HSE06": [407, 408, 439]}}, {"nucleus": "¹¹⁵In of atom 9", "neighbours": "O at 2.08, 2.10, 2.14, 2.20, 2.46 and 2.61 Å; nearest metal Ga at 3.03 Å", "from_the_defect_Å": 4.34, "in_the_perfect_film": "O at 2.05, 2.06, 2.09, 2.22 and 2.43 Å; nearest metal Ga at 3.00 Å", "moved_from_there_Å": 0.26, "spin_in_s,_p_and_d": {"r²SCAN": "0.005 0.003 0.001", "LAK": "0.005 0.004 0.001", "HSE06": "0.006 0.003 0.000"}, "isotropic_coupling_MHz": {"r²SCAN": 157, "LAK": 131, "HSE06": 157}, "principal_values_MHz": {"r²SCAN": [153, 154, 165], "LAK": [126, 127, 139], "HSE06": [153, 153, 165]}}, {"nucleus": "¹¹⁵In of atom 3", "neighbours": "O at 2.00, 2.06, 2.11 and 2.14 Å; nearest metal Zn at 2.91 Å", "from_the_defect_Å": 2.48, "in_the_perfect_film": "O at 2.04, 2.13, 2.16, 2.17 and 2.24 Å; nearest metal Zn at 2.95 Å", "moved_from_there_Å": 0.36, "spin_in_s,_p_and_d": {"r²SCAN": "0.003 0.001 0.002", "LAK": "0.002 -0.001 0.002", "HSE06": "0.004 0.002 0.002"}, "isotropic_coupling_MHz": {"r²SCAN": 86, "LAK": 51, "HSE06": 99}, "principal_values_MHz": {"r²SCAN": [82, 83, 93], "LAK": [47, 48, 57], "HSE06": [94, 95, 108]}}], "ESR_pattern's_standard_deviation_mT": {"whole": {"r²SCAN": 43.5, "LAK": 32.3, "HSE06": 48.1}, "without_the_nucleus_that_adds_most": {"r²SCAN": 21.7, "LAK": 16.9, "HSE06": 21.7}}, "run_times": ["r²SCAN single point with spin, and hyperfine couplings, in VASP (167 atoms): 3,133 s on 16 vCPUs (AMD EPYC).", "LAK single point with spin, and hyperfine couplings, in VASP (167 atoms): 2,879 s on 16 vCPUs (AMD EPYC).", "HSE06 single point with spin, and hyperfine couplings, in VASP (167 atoms): 3,267 s on 32 vCPUs (Intel Xeon)."]}